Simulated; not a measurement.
{"formula": "LaSc2Fe9", "space_group": "R-3m", "property": "plasma frequency and Fermi velocity", "method": {"name": "r²SCAN", "program": "The DFT code and BoltzTraP2 26.3.1", "known_error": "In our tests on 28 metals, its plasma frequencies missed the measured ones by 13% in the median and were mostly too high, most of all in the magnets Fe and FeSn, at 1.7 and 2.6 times the measured."}, "notes": ["BoltzTraP2 interpolated the bands from 290 irreducible k-points. The sums over the Fermi surface are at 300 K, without spin–orbit coupling. The plasma frequency is Drude's, unscreened. All electrons are taken to have one mean free path λ, which isn't calculated. Correlations that make electrons heavier are left out.", "These are the figures of the magnetic order that is given, and can change much with that order.", "The remaining notes are on the crystal's structure and ground state.", "r²SCAN puts the magnetic metals Cr, Fe and Co too low in energy beside many of their compounds, so one that has been made can seem unstable, most of all where that element is among its competing phases.", "r²SCAN can give a metal moments that are too large, or that the real one lacks, and can choose the wrong order."], "structure": {"cell": {"a": 5.061, "c": 24.374}, "sites": [["La", "3a", 0, 0, 0], ["Sc", "6c", 0, 0, 0.1442], ["Fe", "3b", 0, 0, 0.5], ["Fe", "6c", 0, 0, 0.333], ["Fe", "18h", 0.1665, 0.8335, 0.2477]], "relaxed_in": "r²SCAN", "starting_structure": "a guess, made by putting other elements into a known structure and scaling its cell"}, "values": {"plasma_frequency_eV": 3.2, "rms_fermi_velocity_1e5_m_per_s": 3.09, "resistivity_times_mean_free_path_1e-16_ohm_m2": 17.1, "lowest_plasma_frequency_eV": 2.68, "highest_plasma_frequency_eV": 3.43, "resistivity_times_mean_free_path_along_best_axis_1e-16_ohm_m2": 13.9, "resistivity_times_mean_free_path_along_worst_axis_1e-16_ohm_m2": 30.9, "spin_polarisation_of_current_percent": 27}, "ground_state": {"method": "r²SCAN", "program": "dft", "energy_above_hull_meV_per_atom": 69, "magnetic_order": "ferrimagnetic"}, "notes_on_the_results": {"notes": ["The plasma frequency is 3.43 eV in the ab plane and 2.68 along c, with a root mean square of 3.20.", "The resistivity times λ is 13.9 × 10⁻¹⁶ Ω m² in the ab plane and 30.9 along c, with a harmonic mean of 17.1.", "The mean plasma frequency is 2.55 eV for the majority spin and 1.94 eV for the minority spin, which add in squares. In these sums the two spins have 0.14 and 0.48 states per eV and atom, with root-mean-square velocities of 5.14 and 2.13 × 10⁵ m/s. With one relaxation time, the current's spin polarisation is 27%, in favour of the majority spin."]}, "run_times": {"this_property": ["r²SCAN single point with band energies, 5 runs (12 atoms, 500 k-points, spin-polarised): from 24 s (bands at 132 k-points) to 48 s (bands at 290 k-points) on 16 vCPUs, summing to 2.9 min.", "BoltzTraP2, band interpolation and Boltzmann transport, 3 runs (12 atoms): from 7 s (16 bands, 58 irreducible k-points) to 8 s (15 bands, 290 irreducible k-points) on 4 vCPUs (Intel Xeon), summing to 22 s.", "Together these used 48 vCPU-minutes."]}}